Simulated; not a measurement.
{"formula": "SrCaZn", "space_group": "P4/nmm", "property": "electric field gradients and quadrupole couplings", "method": {"name": "r²SCAN", "program": "dft", "known_error": "In our tests on 74 crystals, 83 quadrupole couplings of various elements lay typically 10% from the measured ones, and within 25% four times in five, though small ones can be far off."}, "notes": ["The gradients are for atoms at rest. Vzz is the tensor's principal value of largest size. A coupling is the size of eQVzz/h, for the isotope's tabulated quadrupole moment Q (Stone, IAEA, INDC(NDS)-0833, 2021)."], "caution": "Some of these results are doubtful; see the notes after them.", "values": {"sites": {"Sr": {"Vzz_1e21_V_per_m2": -0.84, "asymmetry": 0.0, "isotope": "87Sr", "quadrupole_coupling_size_MHz": 6.21, "highest_NQR_line_MHz": 1.04}, "Ca": {"Vzz_1e21_V_per_m2": 0.8, "asymmetry": 0.0, "isotope": "43Ca", "quadrupole_coupling_size_MHz": 0.789, "highest_NQR_line_MHz": 0.169}, "Zn": {"Vzz_1e21_V_per_m2": -0.16, "asymmetry": 0.0, "Vzz_axis": "along c", "isotope": "67Zn", "quadrupole_coupling_size_MHz": 0.477, "highest_NQR_line_MHz": 0.143}}}, "structure": {"origin_choice": 2, "cell": {"a": 3.841, "c": 13.695}, "sites": [["Sr", "2c", 0.25, 0.25, 0.1288], ["Ca", "2c", 0.25, 0.25, 0.3935], ["Zn", "2c", 0.25, 0.25, 0.7272]], "relaxed_in": "r²SCAN", "starting_structure": "a calculated one from the Open Quantum Materials Database"}, "ground_state": {"method": "r²SCAN", "program": "dft", "energy_above_hull_meV_per_atom": 27, "magnetic_order": "none"}, "notes_on_the_results": {"notes": ["At Zn, a coarser mesh of k-points changes the gradient by 8%.", "At Sr and Ca, a coarser mesh of k-points may change the gradient by up to a quarter, or by 0.04 × 10²¹ V/m² where it is small."]}, "run_times": {"this_property": ["r²SCAN single point with electric field gradients (6 atoms, 1,936 k-points): 8 s on 16 vCPUs (AMD EPYC).", "r²SCAN single point with electric field gradients (6 atoms, 972 k-points): 15 s on 4 vCPUs (AMD EPYC).", "Together these used 3.1 vCPU-minutes."]}}